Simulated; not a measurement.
{"formula": "NiPSe4", "space_group": "C2/m", "property": "relaxed structure and formation energy", "method": {"name": "r²SCAN+rVV10", "program": "dft", "known_error": "On layered crystals in our tests, it missed measured formation enthalpies by 0.08 eV per atom and volumes by 1.9% on average. Its competing phases and elements may have used any of our builds. Put on one zero, their energies agreed within 0.13 meV per atom in nine of ten, but about one magnetic run in fifty ended in another state."}, "notes": ["A learned potential took the relaxation's first steps, and DFT finished it. No distortion of lower symmetry was looked for, except any that an order of spins or orbitals brings, so the crystal may be unstable against one.", "The hull is built from a list of measured and predicted phases of these elements, in the same method. Most of those were relaxed by a learned potential and then loosely by DFT, which in a few left the potential's cell as it was.", "In our tests the cohesive energies of 22 transition metals missed by 0.4 eV per atom on average, and a compound carries its elements' errors in proportion.", "The states at the Fermi level are averaged over about 0.1 eV.", "A label such as Se1 counts that element's sites, in the structure's order.", "Our list of phases has no other structure of this formula, so none was compared."], "values": {"formation_energy_eV_per_atom": -0.169, "energy_above_hull_meV_per_atom": 66, "cohesive_energy_eV_per_atom": 3.38, "band_gap_eV": 0.0, "states_at_fermi_level_per_eV_per_atom": 0.46, "unenhanced_sommerfeld_coefficient_mJ_per_K2_per_mol_of_atoms": 1.07, "density_g_per_cm3": 5.56, "volume_Å3_per_atom": 20.2, "magnetic_order": "none", "list_of_orders": [{"order": "parallel spins (0.2 μB on Ni)", "energy_meV_per_magnetic_atom": -1.8}, {"order": "no moments", "energy_meV_per_magnetic_atom": 0}], "dimensions_of_bonding": 2, "is_polar": false, "nearest_neighbours_Å": {"Ni–Se": 2.39, "P–Se": 2.42}, "neighbours": {"Ni": "6 Se at 2.39 Å [NiSe₆ octahedron]", "P": "6 Se (2 at 2.42 and 4 at 2.45 Å)", "Se1": "1 Ni at 2.39 Å and 2 P at 2.45 Å", "Se2": "2 Ni at 2.39 Å and 1 P at 2.42 Å"}, "shortest_distances_of_other_pairs_Å": {"Ni–Ni": 3.44}, "lowest_mixture_of_other_formulas": [{"formula": "NiPSe3", "space_group": "C2/m", "share_of_atoms": 0.833, "formation_energy_eV_per_atom": -0.282, "structure_is_from": "the Materials Project"}, {"formula": "Se", "share_of_atoms": 0.167}], "energy_above_that_mixture_meV_per_atom": 66}, "structure": {"cell": {"a": 13.187, "b": 3.439, "c": 5.896, "beta": 114.95}, "sites": [["Ni", "2a", 0, 0, 0], ["P", "2d", 0, 0.5, 0.5], ["Se", "4i", 0.1187, 0, 0.7858], ["Se", "4i", 0.3858, 0, 0.7306]], "relaxed_in": "r²SCAN+rVV10", "before_relaxation": {"source": "a calculated one from the Alexandria database", "space_group": "C2/m", "cell": {"a": 14.169, "b": 3.479, "c": 5.929, "beta": 112.27}, "sites": [["Ni", "2a", 0, 0, 0], ["P", "2d", 0, 0.5, 0.5], ["Se", "4i", 0.1091, 0, 0.7729], ["Se", "4i", 0.3952, 0, 0.7454]]}}, "notes_on_the_results": {"notes": ["Through its 6 Se, Ni shares edges with 2 Ni and 4 P. Through its 6 Se, P shares edges with 4 Ni and 2 P.", "The strongest bonds, judged by their lengths, form layers, and the shortest contact between those is Se–Se at 3.67 Å.", "The formation energy is relative to ferromagnetic fcc Ni, black P (measured enthalpies usually start from red P or else from white P, which lies higher) and trigonal Se.", "No state is clearly lower than this one, of those found from seven collinear starts. The list's distances and energies, per Ni, are from rougher runs with fewer k-points, on the structure relaxed from parallel spins. With the two compared states relaxed and with the full k-points, the lowest of them lies 0.2 meV per Ni below this state, which is too little to count."]}, "run_times": {"relaxation_and_ground_state": ["The learned potential PET-OMat, first guess at the structure, which DFT may not use (6 atoms): 7 s on 4 vCPUs (AMD EPYC).", "r²SCAN+rVV10 single point, 6 runs (6 atoms): from 11 s (80 k-points, spin-polarised) to 14 s (432 k-points, light settings) on 4 vCPUs (AMD EPYC), summing to 78 s.", "r²SCAN+rVV10 single point, 8 runs (spin-polarised, light settings): from 9 s (6 atoms, 384 k-points) to 18 s (12 atoms, 240 k-points) on 16 vCPUs, summing to 1.7 min.", "r²SCAN+rVV10 relaxation, 7 runs: from 20 s (6 atoms, 384 k-points, 7 steps) to 44 s (12 atoms, 392 k-points, spin-polarised, 5 steps) on 16 vCPUs (AMD EPYC), summing to 3.6 min.", "r²SCAN+rVV10 single point with band energies (6 atoms, 384 k-points, bands at 483 k-points): 14 s on 16 vCPUs (Intel Xeon).", "Together these used 94 vCPU-minutes."]}}